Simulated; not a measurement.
{"material": "TaB on AlN(10-10)", "family": "contacts to nitride semiconductors", "design": {"semiconductor": "AlN", "face": "(10-10)", "contact": "TaB"}, "name": "TaB on AlN(10-10)", "semiconductor": "AlN", "semiconductor_face": "(10-10)", "contact": "TaB", "contact_structure": "relaxed from COD 2310099", "contact_space_group": "Cmcm", "spin": "none, so any magnetic order is left out", "terminating_element": null, "segregated_element": null, "method": "Periodic cells of alternating semiconductor and contact, each with two interfaces and its own orientation of the contact, which takes the strain. The learned potential PET-MAD chose each cell's endings and arrangement. Our DFT code then relaxed all but the semiconductor's middle in r²SCAN (PAW, 480 eV). A barrier joins r²SCAN's Fermi level to the bulk's HSE06 band edges through the electrostatic potential in that middle, with spin–orbit coupling in the valence edge. It and the interface energy are means of the cell's two interfaces. The interface energy is against the bulk semiconductor and the strained contact, whose strain energy is the learned potential's, at the chemical potentials given, which are in the middle of any range that is left free, and against the pure element for any added atoms. That with no reservoir has each cell at the potentials that favour it least, of those that the two crystals allow. A relaxation has settled once its forces are under 0.12 eV/Å and the next step promises under 0.03 eV, or once they are under 0.35 eV/Å and two steps have gained under 0.03 eV.", "check_against_measurements": {"summary": "This method failed its comparison with measurements on such contacts. Against published electron barriers of 13 contacts on GaN and AlN, it was 1.16 eV off (root mean square), though studies of n-type and p-type layers differ by more than that among themselves. Within one study, the difference between two contacts was 1.00 eV off, which is worse than the 0.42 eV of predicting none. AlGaN₂, BN, most compounds and interface energies are unchecked. That comparison came before the search was made to favour stoichiometric faces, and a rerun of most of its cases was still worse than predicting none. The calculated gaps of GaN and AlN are 3.15 and 5.61 eV, against a measured 3.43 (Liu et al., MRS Proceedings) and 6.02 (Physical Review B 82, 075208, 2010). So these values are this method's, and aren't known to be a real contact's.", "properties": {}}, "notes": ["with one cell, the barrier is that of the arrangement found, and another search could give a different one", "every interface is clean and at 0 K; the search lets the outer 3 to 4 Å of each crystal mix, which for a reactive metal can take up most or all of the contact, as that may be only 11 Å thick", "the search is short and can miss the lowest arrangement, and the barriers have no image lowering or band bending", "the k-mesh is shifted to leave out the zone's centre, so states at a band's very edge aren't sampled; a negative barrier means that the Fermi level lies in the band, and its size is rough", "VASP supplied the band edges' small steps from the k-mesh to the true extrema, and the spin–orbit shift", "in choosing the cells, any more or less N than a stoichiometric face has was priced at whichever end of the semiconductor's range of chemical potentials favours it least"], "electron_barrier_eV": 2.59, "hole_barrier_eV": 3.02, "hse06_band_gap_eV": 5.61, "interface_energy_J_per_m2": 2.99, "interface_energy_with_no_reservoir_J_per_m2": 3.33, "values_are": "means over the cells", "cells_without_a_result": 0, "barrier_standard_error_eV": 0.27, "barrier_standard_error_is": "from the 0.27 eV by which such a contact's cells usually scatter", "chemical_potentials_against_the_elements_eV": {"Al": -1.63, "N": -1.63, "Ta": -0.88, "B": -0.88}, "cells": [{"contact_face": "(010)", "contact_strains_percent": [1.1, -1.5], "area_angstrom2": 61.8, "formula": "Al80B39N80Ta36", "electron_barrier_eV": 2.59, "hole_barrier_eV": 3.02, "interface_energy_J_per_m2": 2.99, "rough_electron_barriers_at_the_semiconductors_upper_and_lower_faces_from_the_field_in_its_middle_eV": [2.4, 2.79], "k_mesh": [4, 4, 1], "largest_force_eV_per_angstrom": 0.086, "relaxation_settled": true, "thickest_mixed_layer_angstrom": 0.0, "contact_atoms": 75, "contact_atoms_over_3.6_angstrom_from_the_semiconductors": 48, "structure_from_the_learned_potential": {"lattice_angstrom": [[6.212, 0.0, 0.0], [0.0, 9.947, 0.0], [-3.102, 0.932, 40.74]], "species": ["Ta", "Ta", "Ta", "Ta", "Ta", "Ta", "B", "B", "B", "B", "B", "B", "B", "B", "B", "B", "B", "B", "Ta", "Ta", "Ta", "Ta", "Ta", "Ta", "B", "N", "N", "Al", "N", "N", "Al", "Al", "Al", "Al", "Al", "N", "N", "N", "Al", "Al", "N", "N", "N", "Al", "Al", "N", "N", "Al", "Al", "Al", "Al", "N", "N", "N", "Al", "N", "Al", "N", "N", "N", "N", "Al", "Al", "Al", "Al", "Al", "N", "Al", "N", "Al", "N", "Al", "N", "Al", "N", "Al", "N", "Al", "N", "Al", "N", "Al", "N", "Al", "N", "Al", "N", "Al", "N", "Al", "N", "Al", "N", "Al", "N", "Al", "N", "Al", "N", "Al", "N", "Al", "N", "Al", "N", "Al", "N", "Al", "N", "Al", "N", "Al", "N", "Al", "N", "Al", "N", "Al", "N", "Al", "N", "Al", "N", "Al", "N", "Al", "N", "Al", "N", "Al", "N", "Al", "N", "Al", "N", "Al", "N", "Al", "N", "Al", "N", "Al", "N", "Al", "N", "Al", "Al", "Al", "Al", "N", "N", "N", "N", "Al", "Al", "N", "N", "N", "N", "Al", "Al", "Al", "Al", "N", "N", "Al", "Al", "N", "N", "Al", "Al", "N", "N", "N", "N", "Al", "Al", "Al", "Al", "N", "N", "Al", "Al", "N", "N", "B", "B", "Ta", "Ta", "Ta", "Ta", "Ta", "Ta", "B", "B", "B", "B", "B", "B", "B", "B", "B", "B", "B", "B", "Ta", "Ta", "Ta", "Ta", "Ta", "Ta", "Ta", "Ta", "Ta", "Ta", "Ta", "Ta", "B", "B", "B", "B", "B", "B", "B", "B", "B", "B", "B", "B", "Ta", "Ta", "Ta", "Ta", "Ta", "Ta"], "cartesian_positions_angstrom": [[0.0, 3.156, -17.364], [3.106, 3.169, -17.344], [-0.0, 6.534, -17.252], [3.106, 6.538, -17.238], [-0.0, 9.78, -17.218], [3.106, 9.784, -17.213], [4.67, 4.846, -16.642], [1.541, 4.847, -16.641], [4.659, 1.501, -16.558], [1.552, 1.502, -16.557], [1.55, 8.152, -16.354], [4.66, 8.152, -16.354], [3.106, 4.845, -15.676], [0.001, 4.798, -15.666], [0.0, 1.527, -15.589], [3.106, 1.549, -15.577], [6.211, 8.153, -15.413], [3.104, 8.14, -15.4], [4.673, 3.198, -14.895], [1.542, 3.2, -14.894], [1.498, 6.327, -14.58], [4.716, 6.327, -14.581], [1.557, 9.934, -14.513], [4.654, 9.934, -14.512], [3.108, 4.694, -13.918], [0.004, 6.082, -13.062], [3.106, 5.874, -13.035], [3.109, 8.006, -12.973], [3.106, 0.18, -12.964], [0.001, 0.183, -12.954], [3.108, 2.163, -12.957], [0.001, 2.144, -12.952], [0.002, 8.03, -12.922], [-0.001, 5.052, -11.401], [3.104, 5.005, -11.29], [-0.002, 3.075, -11.292], [3.105, 3.054, -11.264], [3.103, 8.057, -11.12], [3.104, 9.926, -11.084], [-0.002, 9.942, -11.064], [-0.002, 8.093, -11.068], [4.667, 5.536, -10.39], [1.541, 5.536, -10.39], [1.547, 2.533, -10.326], [4.662, 2.533, -10.325], [1.556, 0.632, -10.278], [4.652, 0.632, -10.278], [4.657, 7.428, -10.276], [1.55, 7.428, -10.276], [4.664, 4.978, -8.549], [1.546, 4.978, -8.549], [1.549, 3.09, -8.538], [4.661, 3.09, -8.538], [1.556, 8.051, -8.502], [1.554, 9.955, -8.475], [4.653, 8.051, -8.502], [4.656, 9.954, -8.475], [3.105, 5.564, -7.654], [-0.001, 5.57, -7.647], [6.21, 0.601, -7.612], [3.104, 0.604, -7.61], [3.105, 2.506, -7.626], [-0.001, 2.503, -7.623], [-0.001, 7.467, -7.607], [3.105, 7.462, -7.604], [3.106, 0.012, -5.814], [3.106, 8.06, -5.827], [3.106, 4.987, -5.835], [3.106, 3.089, -5.839], [6.212, 0.012, -5.814], [6.212, 8.06, -5.828], [6.212, 4.987, -5.832], [6.212, 3.089, -5.838], [1.553, 7.475, -4.931], [1.553, 5.576, -4.931], [1.553, 2.501, -4.931], [1.553, 0.602, -4.931], [4.659, 7.475, -4.931], [4.659, 5.576, -4.931], [4.659, 2.501, -4.931], [4.659, 0.602, -4.931], [4.659, 0.014, -3.138], [4.659, 8.062, -3.138], [4.659, 4.988, -3.138], [4.659, 3.089, -3.138], [1.553, 0.014, -3.138], [1.553, 8.062, -3.138], [1.553, 4.988, -3.138], [1.553, 3.089, -3.138], [3.106, 7.475, -2.242], [3.106, 5.576, -2.242], [3.106, 2.501, -2.242], [3.106, 0.602, -2.242], [6.212, 7.475, -2.242], [6.212, 5.576, -2.242], [6.212, 2.501, -2.242], [6.212, 0.602, -2.242], [6.212, 0.014, -0.448], [6.212, 8.062, -0.448], [6.212, 4.988, -0.448], [6.212, 3.089, -0.448], [3.106, 0.014, -0.448], [3.106, 8.062, -0.448], [3.106, 4.988, -0.448], [3.106, 3.089, -0.448], [4.659, 7.475, 0.448], [4.659, 5.576, 0.448], [4.659, 2.501, 0.448], [4.659, 0.602, 0.448], [1.553, 7.475, 0.448], [1.553, 5.576, 0.448], [1.553, 2.501, 0.448], [1.553, 0.602, 0.448], [1.553, 0.014, 2.242], [1.553, 8.062, 2.242], [1.553, 4.988, 2.242], [1.553, 3.089, 2.242], [4.659, 0.014, 2.242], [4.659, 8.062, 2.242], [4.659, 4.988, 2.242], [4.659, 3.089, 2.242], [6.212, 7.475, 3.138], [6.212, 5.576, 3.138], [6.212, 2.501, 3.138], [6.212, 0.602, 3.138], [3.106, 7.475, 3.138], [3.106, 5.576, 3.138], [3.106, 2.501, 3.138], [3.106, 0.602, 3.138], [3.106, 0.014, 4.931], [3.106, 8.062, 4.931], [3.106, 4.988, 4.931], [3.106, 3.089, 4.931], [6.212, 0.014, 4.931], [6.212, 8.062, 4.931], [6.212, 4.988, 4.931], [6.212, 3.089, 4.931], [1.553, 7.473, 5.814], [1.553, 5.574, 5.831], [1.553, 2.501, 5.829], [1.553, 0.603, 5.838], [4.659, 7.473, 5.814], [4.659, 5.574, 5.831], [4.659, 2.501, 5.829], [4.659, 0.603, 5.838], [4.66, 4.981, 7.61], [1.554, 4.981, 7.61], [1.554, 9.964, 7.622], [4.66, 9.964, 7.622], [1.554, 8.063, 7.614], [4.66, 8.063, 7.614], [4.66, 3.084, 7.646], [1.554, 3.084, 7.646], [0.001, 7.469, 8.478], [3.107, 7.469, 8.478], [3.107, 5.566, 8.513], [6.212, 5.566, 8.513], [6.213, 0.605, 8.535], [3.107, 0.605, 8.535], [3.108, 2.494, 8.535], [6.214, 2.493, 8.535], [3.107, 4.955, 10.291], [6.213, 4.955, 10.291], [0.002, 8.086, 10.282], [3.108, 8.086, 10.283], [3.108, 9.984, 10.319], [6.213, 9.984, 10.319], [3.109, 3.059, 10.374], [0.003, 3.059, 10.374], [1.555, 7.456, 11.091], [4.661, 7.457, 11.091], [4.66, 5.588, 11.128], [1.554, 5.588, 11.128], [4.66, 0.579, 11.266], [1.554, 0.579, 11.266], [1.556, 2.528, 11.292], [4.662, 2.528, 11.292], [4.663, 9.658, 12.976], [1.557, 9.658, 12.976], [1.556, 7.678, 12.973], [4.662, 7.678, 12.973], [1.56, 5.573, 12.982], [4.666, 5.573, 12.982], [1.56, 3.423, 13.042], [4.666, 3.423, 13.042], [1.556, 2.271, 13.937], [4.662, 2.271, 13.937], [3.107, 7.52, 14.534], [0.001, 7.52, 14.534], [3.108, 3.958, 14.638], [0.002, 3.958, 14.638], [3.108, 0.813, 14.907], [0.002, 0.813, 14.907], [4.66, 5.756, 15.435], [1.554, 5.756, 15.435], [4.66, 9.09, 15.583], [1.555, 9.09, 15.583], [1.555, 2.45, 15.699], [4.661, 2.45, 15.699], [0.002, 5.767, 16.386], [3.107, 5.767, 16.386], [0.002, 9.057, 16.567], [3.107, 9.057, 16.567], [3.108, 2.46, 16.674], [0.002, 2.46, 16.674], [1.556, 7.4, 17.242], [4.662, 7.4, 17.242], [4.662, 4.155, 17.281], [1.556, 4.155, 17.281], [1.556, 0.766, 17.358], [4.662, 0.766, 17.358], [0.003, 5.778, 19.095], [0.003, 2.454, 19.139], [0.003, 9.064, 19.137], [3.109, 5.778, 19.095], [3.109, 2.453, 19.139], [3.109, 9.064, 19.137], [4.662, 4.113, 19.844], [4.662, 0.78, 19.888], [4.662, 7.427, 19.857], [1.556, 4.113, 19.844], [1.555, 0.78, 19.888], [1.556, 7.427, 19.857], [0.003, 4.116, 20.874], [0.003, 0.782, 20.92], [0.003, 7.426, 20.897], [3.109, 4.116, 20.87], [3.109, 0.782, 20.919], [3.109, 7.426, 20.898], [4.664, 2.436, 21.63], [4.663, 9.078, 21.665], [4.664, 5.781, 21.611], [1.556, 2.436, 21.63], [1.556, 9.078, 21.665], [1.557, 5.781, 21.611]]}, "structure_relaxed_in_r2scan": {"lattice_angstrom": [[6.212, 0.0, 0.0], [0.0, 9.947, 0.0], [-3.104, 0.919, 40.744]], "species": ["Ta", "Ta", "Ta", "Ta", "Ta", "Ta", "B", "B", "B", "B", "B", "B", "B", "B", "B", "B", "B", "B", "Ta", "Ta", "Ta", "Ta", "Ta", "Ta", "B", "N", "N", "Al", "N", "N", "Al", "Al", "Al", "Al", "Al", "N", "N", "N", "Al", "Al", "N", "N", "N", "Al", "Al", "N", "N", "Al", "Al", "Al", "Al", "N", "N", "N", "Al", "N", "Al", "N", "N", "N", "N", "Al", "Al", "Al", "Al", "Al", "N", "Al", "N", "Al", "N", "Al", "N", "Al", "N", "Al", "N", "Al", "N", "Al", "N", "Al", "N", "Al", "N", "Al", "N", "Al", "N", "Al", "N", "Al", "N", "Al", "N", "Al", "N", "Al", "N", "Al", "N", "Al", "N", "Al", "N", "Al", "N", "Al", "N", "Al", "N", "Al", "N", "Al", "N", "Al", "N", "Al", "N", "Al", "N", "Al", "N", "Al", "N", "Al", "N", "Al", "N", "Al", "N", "Al", "N", "Al", "N", "Al", "N", "Al", "N", "Al", "N", "Al", "N", "Al", "N", "Al", "Al", "Al", "Al", "N", "N", "N", "N", "Al", "Al", "N", "N", "N", "N", "Al", "Al", "Al", "Al", "N", "N", "Al", "Al", "N", "N", "Al", "Al", "N", "N", "N", "N", "Al", "Al", "Al", "Al", "N", "N", "Al", "Al", "N", "N", "B", "B", "Ta", "Ta", "Ta", "Ta", "Ta", "Ta", "B", "B", "B", "B", "B", "B", "B", "B", "B", "B", "B", "B", "Ta", "Ta", "Ta", "Ta", "Ta", "Ta", "Ta", "Ta", "Ta", "Ta", "Ta", "Ta", "B", "B", "B", "B", "B", "B", "B", "B", "B", "B", "B", "B", "Ta", "Ta", "Ta", "Ta", "Ta", "Ta"], "cartesian_positions_angstrom": [[0.0, 3.172, -17.333], [3.106, 3.185, -17.321], [0.0, 6.539, -17.254], [3.106, 6.55, -17.257], [0.0, 9.812, -17.224], [3.106, 9.804, -17.211], [4.67, 4.875, -16.625], [1.542, 4.875, -16.625], [4.653, 1.517, -16.512], [1.559, 1.516, -16.512], [1.554, 8.164, -16.355], [4.658, 8.164, -16.355], [3.106, 4.87, -15.671], [-0.0, 4.838, -15.637], [0.0, 1.519, -15.574], [3.106, 1.555, -15.547], [6.212, 8.179, -15.421], [3.106, 8.147, -15.401], [4.691, 3.23, -14.895], [1.52, 3.23, -14.895], [1.515, 6.356, -14.58], [4.697, 6.356, -14.58], [1.555, 9.912, -14.517], [4.657, 9.912, -14.517], [3.106, 4.685, -13.898], [-0.0, 6.11, -13.068], [3.106, 5.899, -13.03], [3.106, 8.006, -12.953], [3.106, 0.184, -12.962], [-0.0, 0.169, -12.959], [3.106, 2.184, -12.983], [0.0, 2.147, -12.974], [0.001, 8.022, -12.896], [-0.0, 5.051, -11.444], [3.106, 5.004, -11.298], [0.0, 3.072, -11.284], [3.106, 3.06, -11.255], [3.106, 8.069, -11.082], [3.106, 9.933, -11.091], [-0.0, 9.95, -11.072], [0.0, 8.11, -11.029], [4.672, 5.54, -10.388], [1.54, 5.54, -10.388], [1.547, 2.542, -10.336], [4.664, 2.542, -10.336], [1.558, 0.644, -10.274], [4.654, 0.644, -10.274], [4.661, 7.433, -10.276], [1.551, 7.433, -10.276], [4.667, 4.982, -8.567], [1.545, 4.982, -8.567], [1.551, 3.094, -8.53], [4.661, 3.094, -8.53], [1.557, 8.055, -8.486], [1.555, 9.959, -8.493], [4.655, 8.055, -8.486], [4.657, 9.959, -8.493], [3.106, 5.568, -7.652], [0.0, 5.574, -7.643], [6.212, 0.605, -7.61], [3.106, 0.608, -7.608], [3.106, 2.51, -7.633], [0.0, 2.507, -7.631], [-0.0, 7.47, -7.61], [3.106, 7.465, -7.608], [3.106, 0.013, -5.824], [3.106, 8.061, -5.817], [3.106, 4.987, -5.846], [3.106, 3.089, -5.832], [6.212, 0.013, -5.824], [6.212, 8.063, -5.818], [6.212, 4.987, -5.842], [6.212, 3.089, -5.831], [1.553, 7.475, -4.931], [1.553, 5.576, -4.931], [1.553, 2.501, -4.931], [1.553, 0.602, -4.931], [4.659, 7.475, -4.931], [4.659, 5.576, -4.931], [4.659, 2.501, -4.931], [4.659, 0.602, -4.931], [4.659, 0.014, -3.138], [4.659, 8.062, -3.138], [4.659, 4.988, -3.138], [4.659, 3.089, -3.138], [1.553, 0.014, -3.138], [1.553, 8.062, -3.138], [1.553, 4.988, -3.138], [1.553, 3.089, -3.138], [3.106, 7.475, -2.242], [3.106, 5.576, -2.242], [3.106, 2.501, -2.242], [3.106, 0.602, -2.242], [6.212, 7.475, -2.242], [6.212, 5.576, -2.242], [6.212, 2.501, -2.242], [6.212, 0.602, -2.242], [6.212, 0.014, -0.448], [6.212, 8.062, -0.448], [6.212, 4.988, -0.448], [6.212, 3.089, -0.448], [3.106, 0.014, -0.448], [3.106, 8.062, -0.448], [3.106, 4.988, -0.448], [3.106, 3.089, -0.448], [4.659, 7.475, 0.448], [4.659, 5.576, 0.448], [4.659, 2.501, 0.448], [4.659, 0.602, 0.448], [1.553, 7.475, 0.448], [1.553, 5.576, 0.448], [1.553, 2.501, 0.448], [1.553, 0.602, 0.448], [1.553, 0.014, 2.242], [1.553, 8.062, 2.242], [1.553, 4.988, 2.242], [1.553, 3.089, 2.242], [4.659, 0.014, 2.242], [4.659, 8.062, 2.242], [4.659, 4.988, 2.242], [4.659, 3.089, 2.242], [6.212, 7.475, 3.138], [6.212, 5.576, 3.138], [6.212, 2.501, 3.138], [6.212, 0.602, 3.138], [3.106, 7.475, 3.138], [3.106, 5.576, 3.138], [3.106, 2.501, 3.138], [3.106, 0.602, 3.138], [3.106, 0.014, 4.931], [3.106, 8.062, 4.931], [3.106, 4.988, 4.931], [3.106, 3.089, 4.931], [6.212, 0.014, 4.931], [6.212, 8.062, 4.931], [6.212, 4.988, 4.931], [6.212, 3.089, 4.931], [1.553, 7.473, 5.823], [1.553, 5.574, 5.824], [1.553, 2.5, 5.838], [1.553, 0.602, 5.831], [4.659, 7.473, 5.823], [4.659, 5.574, 5.824], [4.659, 2.5, 5.838], [4.659, 0.602, 5.831], [4.659, 4.982, 7.615], [1.553, 4.982, 7.615], [1.553, 9.964, 7.627], [4.659, 9.964, 7.627], [1.553, 8.063, 7.612], [4.659, 8.063, 7.612], [4.659, 3.084, 7.642], [1.553, 3.084, 7.642], [0.0, 7.47, 8.498], [3.106, 7.47, 8.499], [3.106, 5.567, 8.503], [6.212, 5.567, 8.503], [6.212, 0.605, 8.524], [3.106, 0.605, 8.524], [3.106, 2.494, 8.549], [6.212, 2.494, 8.549], [3.107, 4.958, 10.296], [6.213, 4.958, 10.296], [0.001, 8.092, 10.282], [3.107, 8.092, 10.283], [3.107, 9.987, 10.326], [6.213, 9.986, 10.326], [3.107, 3.061, 10.37], [0.001, 3.061, 10.37], [1.554, 7.465, 11.112], [4.66, 7.465, 11.112], [4.66, 5.599, 11.101], [1.554, 5.599, 11.101], [4.66, 0.576, 11.244], [1.554, 0.576, 11.244], [1.554, 2.518, 11.308], [4.66, 2.518, 11.308], [4.66, 9.699, 12.996], [1.554, 9.699, 12.996], [1.554, 7.676, 12.988], [4.66, 7.676, 12.988], [1.554, 5.556, 12.97], [4.66, 5.556, 12.97], [1.554, 3.444, 13.044], [4.66, 3.444, 13.044], [1.556, 2.26, 13.908], [4.658, 2.26, 13.908], [3.107, 7.502, 14.559], [0.001, 7.5, 14.558], [3.107, 3.98, 14.641], [0.001, 3.983, 14.641], [3.107, 0.832, 14.915], [0.001, 0.831, 14.916], [4.661, 5.777, 15.454], [1.554, 5.777, 15.454], [4.66, 9.093, 15.579], [1.554, 9.093, 15.579], [1.555, 2.458, 15.698], [4.66, 2.458, 15.698], [0.001, 5.755, 16.378], [3.107, 5.755, 16.38], [0.001, 9.058, 16.545], [3.107, 9.059, 16.548], [3.107, 2.478, 16.676], [0.001, 2.478, 16.676], [1.554, 7.424, 17.259], [4.661, 7.424, 17.259], [4.661, 4.144, 17.319], [1.553, 4.144, 17.319], [1.555, 0.765, 17.357], [4.659, 0.765, 17.357], [0.002, 5.786, 19.109], [0.002, 2.47, 19.148], [0.002, 9.081, 19.153], [3.107, 5.788, 19.11], [3.107, 2.473, 19.145], [3.107, 9.077, 19.147], [4.661, 4.126, 19.866], [4.66, 0.794, 19.895], [4.659, 7.434, 19.866], [1.554, 4.126, 19.866], [1.555, 0.794, 19.895], [1.556, 7.434, 19.866], [0.002, 4.126, 20.896], [0.002, 0.794, 20.919], [0.002, 7.44, 20.905], [3.107, 4.124, 20.892], [3.108, 0.794, 20.915], [3.107, 7.438, 20.898], [4.661, 2.447, 21.643], [4.66, 9.091, 21.668], [4.662, 5.798, 21.624], [1.554, 2.447, 21.643], [1.555, 9.091, 21.668], [1.553, 5.798, 21.624]]}}], "notes_on_the_results": {"notes": ["the search could add or remove atoms at the chemical potentials given, as if from a reservoir, and the interface energy includes what that gained; had the two crystals been their only source, with pure elements left over, the same cells would give 3.33 J/m², or less if those elements reacted in turn"]}, "run_times": ["structure search with the learned potential PET-MAD, 2 runs (217 to 235 atoms): 1,017 to 1,038 s each on 16 vCPUs (AMD EPYC).", "r²SCAN relaxation in our DFT code (235 atoms): 304 s on 16 vCPUs (Intel Xeon).", "r²SCAN single point in our DFT code (235 atoms): 1,579 s on 16 vCPUs (Intel Xeon)."]}